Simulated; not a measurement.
{"formula": "Rb4PuO5", "space_group": "I4", "property": "orbital make-up of the electronic states", "method": {"name": "r²SCAN+U (U = 1 eV on Pu), with Löwdin's projections of the states", "program": "dft", "known_error": "We haven't tested it with a U on an f shell, and without a U another choice of orbitals often changes a share by 10 to 60% of itself, and typically moves a centre by 0.1 eV, or by 0.3 for an early metal's d and 0.7 for a metal's p."}, "notes": ["The DFT code projects the states on free atoms' orbitals, made orthogonal by Löwdin's method, and our own script averages over energy, so counts and shares are approximate.", "A shell's centre is the mean energy of the middle 80% of its filled states, over all its element's atoms, and its marks are the means around their 10% and 90% points. Its count includes its share of the bonds, so a formally empty shell has one too.", "What a shell has below the lowest energy that is counted, as in the 2s bands of N, O and F, is left out, so its count can be short.", "Energies are from the valence-band top, and states are counted down to −12 eV, or −17 for Rb 4p. A shell may have gaps between its marks, so its centre is a mean and needn't be a level. Weight in a distant band can pull a mark far out, and the centre too.", "The U lowers the filled states of the shell that it acts on and raises the empty ones, so these figures depend on its size.", "In reality the 5f states of Pu are much changed by spin–orbit coupling and by correlation, which are left out, so their figures are only a rough guide.", "The shares of the highest filled and the lowest empty state are means over any states that are degenerate with them. Those within 0.3 eV can differ, since a flatter band nearby can outweigh that state.", "The rest of the states lies in shells that aren't named, such as most elements' outer s, or in no orbital, as between the atoms. Most metals' empty p shells aren't projected on, so their neighbours' counts and shares take in part of that weight.", "The d shell of Pu is wide enough to take in part of the neighbours' states, so its weight in the filled states can be too high.", "These states are calculated without spin–orbit coupling, which would split Rb 4p.", "The remaining notes are on the crystal's structure and ground state.", "r²SCAN+U can choose the wrong magnetic order, or give one to a crystal that really has none."], "caution": "The crystal's structure or ground state is in some doubt; see the notes after the results.", "values": {"filled_shells": {"Rb 4p": {"electrons_per_atom": 5.9, "centre_eV": -10.39, "lower_mark_eV": -10.8, "upper_mark_eV": -10.1}, "Pu 6d": {"electrons_per_atom": 1.7, "centre_eV": -2.94, "lower_mark_eV": -5.4, "upper_mark_eV": -2.2}, "Pu 5f": {"electrons_per_atom": 4.7, "centre_eV": -1.95, "lower_mark_eV": -2.9, "upper_mark_eV": -0.5}, "O 2p": {"electrons_per_atom": 4.8, "centre_eV": -2.05, "lower_mark_eV": -3.3, "upper_mark_eV": -0.7}}, "shares_within_0.3_eV_of_the_valence_band_top_percent": {"Pu 5f": 50, "O 2p": 37, "Pu 6d": 4, "the rest": 9}, "shares_within_0.3_eV_of_the_conduction_band_bottom_percent": {"Pu 5f": 77, "O 2p": 19, "the rest": 4}, "shares_of_the_highest_filled_state_percent": {"Pu 5f": 49, "O 2p": 38, "Pu 6d": 4, "the rest": 9}, "shares_of_the_lowest_empty_state_percent": {"Pu 5f": 73, "O 2p": 22, "the rest": 4}}, "structure": {"cell": {"a": 8.508, "c": 5.771}, "sites": [["Rb", "8c", 0.0906, 0.2983, 0], ["Pu", "2a", 0, 0, 0.4772], ["O", "2a", 0, 0, 0.1182], ["O", "8c", 0.075, 0.2223, 0.5037]], "relaxed_in": "r²SCAN+U (U = 1 eV on Pu)", "starting_structure": "a calculated one from the Alexandria database"}, "ground_state": {"method": "r²SCAN+U", "program": "dft", "energy_above_hull_meV_per_atom": 23, "magnetic_order": "antiferromagnetic"}, "notes_on_the_results": {"notes": ["The highest energy at which Rb 4p holds most of the states is −10.03 eV, and the next band begins 6.35 eV above that.", "The remaining notes are on the crystal's structure and ground state.", "Another structure of this formula, one built by analogy with a form of Tl₄PuO₅, in space group I4/m, lies 16 meV per atom below the crystal.", "The ground state's moments on plutonium are the spins alone, without the orbital moments that spin–orbit coupling brings. The real moments on plutonium, and their order, may be quite different, or they may vanish.", "The electrons with a U may settle in several states, and this is the lowest that a search found in this cell."]}, "run_times": {"this_property": ["r²SCAN+U single point with density of states (20 atoms, 48 k-points, 486-point k-mesh for the density of states, spin-polarised): 11 min on 16 vCPUs (Intel Xeon)."]}}